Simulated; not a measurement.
{"property": "binding energies and charge levels of a defect pair", "host": "4H-SiC", "formula": "SiC", "space_group": "P6_3mc", "defect": "Ge on a site of Si next to O on a site of C", "symbol": "Ge_Si–O_C", "method": "The defects' values and the gaps are calculated by DFT, and not measured. The main ones are the hybrid HSE06's, with r²SCAN's beside them where those were obtained. The program is the DFT code, a plane-wave PAW code, at 420 eV, with one mean-value k-point in each supercell. In every functional the cell is held at r²SCAN's lattice, and the host's sites and the distances between them are r²SCAN's. At each charge r²SCAN relaxed many starts in the small cell (sites, bonds made or broken, spins and random moves), and the best of those in the main cell. HSE06 then relaxed the best few at the charges that might be stable, with further starts where a carrier might settle on one atom. In the main cell the lowest states' energies add r²SCAN's change from that k-point to a 2×2×2 mesh. Charged cells have Kumagai and Oba's correction (Phys. Rev. B 89, 195205), by our own code, with the static permittivity. Band edges are the perfect crystal's in the same functional, a hybrid's from a coarse mesh plus r²SCAN's change to a fine one, and they aren't shifted to the measured gap. As a check of the size, r²SCAN's lowest structures were relaxed again in the large cell. There is no spin–orbit coupling, dispersion term or vibrational energy. Each run's spin is collinear and fixed. Open shells with no net spin were tried only on dangling bonds in a covalent crystal, or where some moments had turned over by themselves. Holes on separate anions were mostly tried only with parallel spins, so their net spin is undecided.", "known_error": "Against 60 measured levels of pairs, most of them in Si and none a deep one in an oxide, this method's HSE06 missed by 0.09 eV on average and by at most 0.42, so close levels or spins may be in the wrong order, and 14 of the 60 came out metastable or at or beyond a band's edge. Against 18 measured binding energies HSE06 missed by 0.21 eV on average and by at most 0.74, nearly always binding too strongly. Other functionals' values weren't checked against measurements. Levels in wide-gap oxides and nitrides are probably less sure, since they move with the share of exact exchange. The large cell moved about 95% of r²SCAN's levels and bindings by 0.09 eV or less, though it tends to move a layered host's further. Searching 61 defects again, with three times the random moves, found a lower state in HSE06 for 5 of them, by 0.2 to 0.5 eV, and at 7 of 183 stable charges.", "definitions": "The two parts are nearest neighbours of their kinds of site, and an interstitial lies beside its partner or on an atom beside it. A binding energy is the separate parts' energy less the pair's, so it's positive where they attract. At a fixed charge the parts share it in the cheapest way that their counted states allow, which may leave a hole (h⁺) or an electron (e⁻) to the crystal. At a given Fermi level each has its own stable charge, and electrons come and go at that level. A neutral defect is the lowest of its neutral state and its charged ones with their carriers given to the crystal, at the band's edge or self-trapped. Each charge has the lowest sites, shape and spin that were found for it, so a level may join states on unlike sites. Levels are thermodynamic. Stable charges, structures and unlabelled values are HSE06's. A level at or just beyond an edge is of a localised state, and may lie inside the real gap, above all where HSE06's is too narrow. Another functional's values are for the same charges, from its own valence band, and may lie outside its own gap. They're left out where no such state was obtained in it, or its lowest isn't counted. A state isn't counted if a carrier has over 30% of its weight spread on the far half of the atoms, so shallow, hydrogen-like levels are missing, and such a donor or acceptor shows as charged across the gap. Nor is one in which the host breaks down at an extreme charge, by joining its anions with more holes than the parts bring or by further atoms leaving their sites, though most that have a milder charge's shape do count, as do most pairs with v_O at +2. Such states weren't searched in full. A state's energy is its cell's less the perfect cell's, with its electrons exchanged at the valence band's top and no reservoir for its atoms. Its nearest atoms are in Å from its middle. An atom's moment is the spin in its share of the cell, which can be a neighbour's dangling bond's. A small v is a vacancy.", "notes_with_values_in_HSE06_unless_they_name_another_method": [], "band_gap_eV": {"HSE06": 3.14, "r2SCAN": 2.6}, "binding_energies": {"at_fixed_charge": [{"reaction": "Ge_Si(0) + O_C(+2) → Ge_Si–O_C(+2)", "binding_eV": {"HSE06": 0.11, "r2SCAN": 0.12, "r2SCAN_in_the_large_cell": 0.12}}, {"reaction": "Ge_Si(0) + O_C(+1) → Ge_Si–O_C(+1)", "binding_eV": {"HSE06": 0.38, "r2SCAN": 0.39, "r2SCAN_in_the_large_cell": 0.38}}, {"reaction": "Ge_Si(0) + O_C(0) → Ge_Si–O_C(0)", "binding_eV": {"HSE06": 0.52, "r2SCAN": 0.55, "r2SCAN_in_the_large_cell": 0.54}}], "by_fermi_level_in_HSE06": [{"fermi_level": "the valence band's top", "reaction": "Ge_Si(0) + O_C(+2) → Ge_Si–O_C(+2)", "binding_eV": {"HSE06": 0.11}}, {"fermi_level": "mid-gap", "reaction": "Ge_Si(0) + O_C(+2) → Ge_Si–O_C(+2)", "binding_eV": {"HSE06": 0.11}}, {"fermi_level": "the conduction band's bottom", "reaction": "Ge_Si(0) + O_C(0) → Ge_Si–O_C(0)", "binding_eV": {"HSE06": 0.52}}], "between_neutral_defects_in_HSE06": {"binding_eV": {"HSE06": 0.52}, "with_their_carriers_in_the_crystal": []}, "further_apart_in_r2SCAN": {"charge": 2, "about": "Some pairings beyond nearest neighbours, on the nearest pair's kinds of site, each relaxed once at its spin, with no search. A negative energy means that it's bound more strongly.", "pairings": [{"sites_apart_Å": 3.61, "energy_above_the_nearest_pair_eV": {"r2SCAN": 0.1}}, {"sites_apart_Å": 3.62, "energy_above_the_nearest_pair_eV": {"r2SCAN": 0.11}}]}}, "stable_charges_in_HSE06": [2, 1, 0], "charge_transition_levels": [{"transition": "(+2/+1)", "above_valence_band_eV": {"HSE06": 1.85, "r2SCAN": 1.42, "r2SCAN_in_the_large_cell": 1.42}, "below_conduction_band_in_HSE06_eV": 1.29}, {"transition": "(+1/0)", "above_valence_band_eV": {"HSE06": 2.19, "r2SCAN": 1.8, "r2SCAN_in_the_large_cell": 1.8}, "below_conduction_band_in_HSE06_eV": 0.95}], "parts_alone": {"Ge_Si": {"stable_charges_in_HSE06": [0], "charge_transition_levels": []}, "O_C": {"stable_charges_in_HSE06": [2, 1, 0], "charge_transition_levels": [{"transition": "(+2/+1)", "above_valence_band_eV": {"HSE06": 2.12, "r2SCAN": 1.69, "r2SCAN_in_the_large_cell": 1.68}, "below_conduction_band_in_HSE06_eV": 1.02}, {"transition": "(+1/0)", "above_valence_band_eV": {"HSE06": 2.33, "r2SCAN": 1.97, "r2SCAN_in_the_large_cell": 1.96}, "below_conduction_band_in_HSE06_eV": 0.81}]}}, "states": [{"method": "HSE06, with r²SCAN's change to the finer mesh in its energy", "charge": 2, "stable_for_fermi_levels_eV": [0.0, 1.85], "net_spin_μB": 0, "structure": "One O lies on a 4-fold site of C, with 3 Si at 1.94 Å and 1 Ge at 2.24 Å. One Ge lies on a 4-fold site of Si, with 3 C at 1.90 Å and 1 O at 2.24 Å. Those two atoms are 2.24 Å apart.", "energy_eV": {"HSE06": -3976.196}, "of_which_Kumagai_Oba_correction_eV": 0.757, "nearest_atoms": ["O 0.00 0.00 1.12", "Ge 0.00 0.00 -1.12", "C 1.60 -0.92 -1.56", "C 0.00 1.85 -1.56", "C -1.60 -0.92 -1.56", "Si 0.00 1.86 1.65", "Si -1.61 -0.93 1.65", "Si 1.62 -0.93 1.65"], "next_state_found": {"method": "HSE06, with r²SCAN's change to the finer mesh in its energy", "higher_by_eV": {"HSE06": 0.08}, "net_spin_μB": 0, "structure": "One Ge lies on a 4-fold site of Si, with 3 C at 1.90 to 1.91 Å and 1 O at 2.22 Å. One O lies on a 4-fold site of C, with 3 Si at 1.93 to 1.97 Å and 1 Ge at 2.22 Å. Those two atoms are 2.22 Å apart."}}, {"method": "HSE06, with r²SCAN's change to the finer mesh in its energy", "charge": 1, "stable_for_fermi_levels_eV": [1.85, 2.19], "net_spin_μB": 1, "structure": "One Ge lies on a 4-fold site of Si, with 3 C at 1.93 Å. One O lies 0.48 Å from a 4-fold site of C, with 3 Si at 1.82 to 1.85 Å. Those two atoms are 2.56 Å apart. Its largest moments, in μB, are 0.42 on Ge and 0.13 on O.", "energy_eV": {"HSE06": -3974.345}, "of_which_Kumagai_Oba_correction_eV": 0.213, "nearest_atoms": ["Ge 0.00 1.20 0.45", "O 0.00 -1.20 -0.45", "Si 0.00 -0.82 -2.24", "Si -1.58 -1.72 0.35", "Si 1.58 -1.72 0.35", "C 0.00 1.06 2.37", "C -1.61 1.97 -0.28", "C 1.61 1.98 -0.28"], "next_state_found": {"method": "HSE06, with r²SCAN's change to the finer mesh in its energy", "higher_by_eV": {"HSE06": 0.03}, "net_spin_μB": 1, "structure": "One Ge lies on a 4-fold site of Si, with 3 C at 1.93 Å. One O lies 0.43 Å from a 4-fold site of C, with 3 Si at 1.85 Å. Those two atoms are 2.52 Å apart. Its largest moments, in μB, are 0.40 on Ge and 0.13 on O."}}, {"method": "HSE06, with r²SCAN's change to the finer mesh in its energy", "charge": 0, "stable_for_fermi_levels_eV": [2.19, 3.14], "net_spin_μB": 0, "structure": "One Ge lies on a 4-fold site of Si, with 3 C at 1.95 to 2.07 Å and 1 O at 2.45 Å. One O lies 0.74 Å from a 4-fold site of C, with 2 Si at 1.67 to 1.68 Å. Those two atoms are 2.45 Å apart.", "energy_eV": {"HSE06": -3972.152}, "of_which_Kumagai_Oba_correction_eV": 0, "nearest_atoms": ["Ge 1.06 0.22 0.58", "O -1.06 -0.22 -0.58", "Si -2.19 0.52 0.40", "Si -0.62 -0.38 -2.19", "C 2.71 -0.50 -0.17", "C 1.08 0.45 2.52", "C 1.01 2.15 -0.15", "Si -0.34 -2.15 0.57", "C -2.09 -1.33 -2.74"], "next_state_found": {"method": "HSE06, with r²SCAN's change to the finer mesh in its energy", "higher_by_eV": {"HSE06": 0.14}, "net_spin_μB": 0, "structure": "One Ge lies on a 4-fold site of Si, with 3 C at 1.95 to 2.07 Å and 1 O at 2.42 Å. One O lies 0.76 Å from a 4-fold site of C, with 2 Si at 1.67 Å. Those two atoms are 2.42 Å apart."}}, {"method": "HSE06", "charge": -1, "stable_for_fermi_levels_eV": null, "net_spin_μB": 1, "structure": "One Ge lies on a 4-fold site of Si, with 3 C at 1.93 to 1.94 Å and 1 O at 2.44 Å. One O lies 0.49 Å from a 4-fold site of C, with 2 Si at 1.69 Å. Those two atoms are 2.44 Å apart. Of the host's other atoms, these have drawn together: Si–Si from 3.08 to 2.52 Å, Si–Si from 3.08 to 2.53 Å and Si–Si from 3.08 to 2.54 Å. Its largest moments, in μB, are 0.42 on Ge and 0.12 on O.", "energy_eV": {"HSE06": -3968.232}, "of_which_Kumagai_Oba_correction_eV": 0.112}, {"method": "HSE06, with r²SCAN's change to the finer mesh in its energy", "charge": -2, "stable_for_fermi_levels_eV": null, "net_spin_μB": 0, "structure": "One Ge lies on a 4-fold site of Si, with 3 C at 2.00 to 2.01 Å. One O lies 0.78 Å from a 4-fold site of C, with 2 Si at 1.67 to 1.68 Å. Those two atoms are 2.62 Å apart. Of the host's other atoms, these have drawn together: Si–Si from 3.08 to 2.55 Å, Si–Si from 3.08 to 2.55 Å and Si–Si from 3.08 to 2.55 Å.", "energy_eV": {"HSE06": -3964.986}, "of_which_Kumagai_Oba_correction_eV": 0.485}], "search": {"charges_tried": [-2, -1, 0, 1, 2, 3, 4], "r2SCAN_relaxations_in_the_small_cell": 344, "r2SCAN_relaxations_in_the_main_cell": 36, "HSE06_relaxations": 18}, "host_crystal": {"lattice": "relaxed in r²SCAN", "primitive_cell_Å": ["3.0775 0.0000 0.0000", "-1.5388 2.6652 0.0000", "0.0000 0.0000 10.0765"], "atoms_Å": ["Si 0.0000 0.0000 10.0762", "Si 0.0000 0.0000 5.0380", "Si 0.0000 1.7768 2.5194", "Si 1.5388 0.8884 7.5577", "C 0.0000 0.0000 1.8885", "C 0.0000 0.0000 6.9268", "C 0.0000 1.7768 4.4143", "C 1.5388 0.8884 9.4526"], "static_permittivity_in_r2SCAN_xx_yy_zz": [9.7, 9.7, 10.4], "supercells": {"small": {"atoms": 96, "nearest_image_Å": 10.7}, "main": {"atoms": 160, "nearest_image_Å": 12.3, "matrix": [[0, 4, 0], [2, -1, -1], [-5, -2, 0]], "k_point": [0.188, 0.145, 0.25]}, "large": {"atoms": 320, "nearest_image_Å": 15.9}}}, "run_times": ["search of many r²SCAN relaxations, four at a time, in the small cell, 10 runs (96 atoms): 534 to 962 s each on 16 vCPUs (AMD EPYC).", "r²SCAN relaxation, in the main cell, 39 runs: 25 to 112 s each on 8 vCPUs (AMD EPYC, Intel Xeon).", "HSE06 band edges, in the primitive cell (8 atoms): 8 s on 32 vCPUs (AMD EPYC).", "r²SCAN band edges, in the primitive cell, 2 runs (8 atoms): 6 to 10 s each on 32 vCPUs (AMD EPYC).", "HSE06 relaxation, in the main cell, 19 runs: 5 to 10 s each on one H100.", "r²SCAN single point, in the main cell on 2×2×2 k-points, 29 runs: 25 to 85 s each on 16 vCPUs (AMD EPYC, Intel Xeon).", "r²SCAN single point, in the main cell, 13 runs: 20 to 49 s each on 8 vCPUs (AMD EPYC).", "r²SCAN relaxation, in the large cell: 31 s on 32 vCPUs (AMD EPYC).", "r²SCAN relaxation, in the large cell, 3 runs: 4 to 6 s each on one H100."]}